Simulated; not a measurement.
{"formula": "Tl2CrHf2S6", "space_group": "C2/m", "property": "Bader charges", "method": {"name": "r²SCAN, with Bader's analysis of the density", "program": "our DFT code", "known_error": "In our tests on over 100 crystals, our DFT code's and VASP's mean charges of an element differed by 0.01 e in the median, and by about 0.3 e at most, in perchlorates, where our DFT code's match a calculation with all the electrons."}, "notes": ["A Bader charge is not an oxidation state: in a salt it's usually smaller, and in an alloy it also counts how the atoms share the space.", "Our own script averages the atoms' charges, and gives any maximum of the density on a bond between two like atoms of a non-metal or metalloid to those atoms.", "The values leave out spin–orbit coupling.", "The remaining notes are on the crystal's structure and ground state.", "r²SCAN can choose the wrong magnetic order, or give one to a crystal that really has none."], "caution": "The crystal's structure or ground state is in some doubt; see the notes after the results.", "values": {"mean_charges_e": {"Tl": 0.66, "Cr": 1.28, "Hf": 2.24, "S": -1.18}, "mean_basin_volumes_Å3": {"Tl": 30.3, "Cr": 11.3, "Hf": 12.2, "S": 27.5}}, "structure": {"cell": {"a": 6.341, "b": 11.067, "c": 7.908, "beta": 105.03}, "sites": [["Tl", "4g", 0, 0.1638, 0], ["Cr", "2c", 0, 0, 0.5], ["Hf", "4h", 0, 0.3301, 0.5], ["S", "4i", 0.2675, 0, 0.3224], ["S", "8j", 0.2348, 0.1689, 0.6904]], "relaxed_in": "r²SCAN", "starting_structure": "a calculated one from the Alexandria database"}, "ground_state": {"method": "r²SCAN", "program": "our DFT code", "energy_above_hull_meV_per_atom": 12, "magnetic_order": "antiferromagnetic"}, "notes_on_the_results": {"notes": ["The basins leave out 3% of the cell, where the density is under 0.001 electrons per bohr³.", "The remaining notes are on the crystal's structure and ground state.", "Calculated moments can open a gap as narrow as this crystal's in one that is really a metal, as r²SCAN's do in TaSe₂, though a real gap may also be wider."]}, "run_times": {"this_property": ["Our DFT code, r²SCAN single point with Bader charges (22 atoms, 180 k-points, spin-polarised): 4.0 min on 16 vCPUs (Intel Xeon)."]}}